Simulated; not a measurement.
{"series": "In on the Al site of amorphous Al₂O₃ in a stack of amorphous Al₂O₃ on amorphous In₃GaZn₂O₈, by its depth at interface 2, amorphous In₃GaZn₂O₈ over amorphous Al₂O₃", "what_changes": "its depth, and with it the local bonds and strain, and the potential of any built-in field, which in a glass is an accident of this small cell", "about": "These values are gathered from the members' own records, and the series may have further members that aren't given here. A pair of members is compared in the methods that have both. The methods disagree on it if two put it in opposite orders, each by more than any stated margin, and it's otherwise too close to tell if one is within that margin. Signs are counted likewise. A percentage is null where the mean size is within the margin. Agreement between methods doesn't show that they're right.", "quantities": [{"quantity": "the formation energy of charge 0, in eV, with atoms exchanged with their elements", "methods_and_checks": ["Plane-wave PAW DFT, with waves that fade out about a cutoff of 510 eV and end at 561, the one k-point (¼, ¼, ¼) and 0.01 eV of Gaussian smearing. The meta-GGA r²SCAN and the screened hybrid HSE06 each relaxed all the atoms, at a fixed lattice. Each cell is a periodic stack of 200 to 350 atoms or so, and a charge's images are corrected for in a model of layered dielectrics. Each charge has the lowest form that a search found near that site with the charge kept at the defect. Where a level lies outside the stack's gap, one of its charges is only metastable, and may lie several eV over a form that gives its carrier to the bands. A layer's band edges are calculated apart, in the same functional on a k-mesh, and lined up by the potential at its inner atoms. They are the bulk material's, and lack a thin layer's confinement, though a monolayer's are those of the lone sheet. A crystal's have r²SCAN's shift from spin–orbit coupling, which nothing else has, and a glass's lie in the tails of its bands. Against 10 measured levels of dangling bonds at Si and SiC under SiO₂, HSE06 was 0.58 eV off on average (28% of the gap). That failed our check, as it did no better between like cases than predicting no change. On Si its +1/0 levels were on average 0.31 eV too low (28%), and its 0/−1 levels 0.13 eV too high (12%). On SiC those of a C adatom over a second-layer C, which may not be the measured centre, were 2.01 eV too high (62%). Against 46 measured levels of main-group defects in bulk crystals, placed in the middle of such stacks' channels, HSE06 gave a value for 43, and was 0.13 eV off on average (7% of the gap). That missed our marks, but beat predicting no change between like cases. Against 24 measured levels of transition metals placed likewise, HSE06 was 0.18 eV off on average (13% of the gap). That passed our check. Against 9 measured levels in insulators, which are less surely assigned, HSE06 gave a value for 7, and was 0.54 eV off on average (8% of the insulator's calculated gap), mostly too low. That missed our marks, but beat predicting no change between like cases. Against 36 measured valence offsets at insulators, HSE06 was 0.73 eV off on average (36% of their size), mostly too low. That missed our marks, but beat predicting no change between like cases. HSE06's isotropic hyperfine couplings were a median of 22% from 9 measured ones. That missed our marks, but beat predicting no change between like cases."], "members": [{"member": "4.5 Å into the amorphous Al₂O₃ from interface 2, amorphous In₃GaZn₂O₈ over amorphous Al₂O₃ (at Al151, which was bonded to five O)", "HSE06": 4.25, "HISS": 4.22, "r²SCAN": 4.15}, {"member": "2.0 Å into the amorphous Al₂O₃ from interface 2, amorphous In₃GaZn₂O₈ over amorphous Al₂O₃ (at Al173, which was bonded to four O)", "HSE06": 4.75, "HISS": 4.88, "r²SCAN": 4.53}, {"member": "1.1 Å into the amorphous Al₂O₃ from interface 2, amorphous In₃GaZn₂O₈ over amorphous Al₂O₃ (at Al170, which was bonded to four O)", "HSE06": 3.77, "HISS": 3.84, "r²SCAN": 3.55}, {"member": "1.0 Å into the amorphous Al₂O₃ from interface 2, amorphous In₃GaZn₂O₈ over amorphous Al₂O₃ (at Al148, which was bonded to five O)", "HSE06": 3.34, "HISS": 3.31, "r²SCAN": 3.11}], "agreement": {"margin": 0.05, "all methods": {"on_each_member's_sign": {"agree": 4, "disagree": 0}, "on_each_pair's_order": {"agree": 6, "disagree": 0}}, "HISS against HSE06": {"on_each_member's_sign": {"agree": 4, "disagree": 0}, "on_each_pair's_order": {"agree": 6, "disagree": 0}, "mean_difference": 0.035, "mean_absolute_difference_as_percent_of_the_mean_size": 1.6, "mean_absolute_difference_in_changes_between_members_as_percent_of_their_mean_size": 12.3}, "r²SCAN against HSE06": {"on_each_member's_sign": {"agree": 4, "disagree": 0}, "on_each_pair's_order": {"agree": 6, "disagree": 0}, "mean_difference": -0.192, "mean_absolute_difference_as_percent_of_the_mean_size": 4.8, "mean_absolute_difference_in_changes_between_members_as_percent_of_their_mean_size": 8.3}}}]}